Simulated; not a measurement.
{"formula": "Sr6YAl(BO3)6", "space_group": "R-3", "property": "vacancy", "of": {"defect": "O vacancy", "site": ["O", "18f", 0.0312, 0.8701, 0.151], "charge": 0}, "method": {"name": "r²SCAN supercell, relaxed in a fixed cell", "program": "dft", "known_error": "In 25 pure metals the vacancy's energy was 0.3 eV from the measured one on average and up to 1.1 eV off, and O's in twelve oxides 0.8 eV and up to 1.9; no alloy or metallic compound was checked, and of magnetic compounds only two oxides, whose O vacancies were 0.3 and 0.9 eV too high."}, "notes": ["It is in a supercell of 128 atoms that repeats every 12.2 Å.", "In the compound the chemical potential of O is at most its element's, and wherever it is lower, the vacancy costs less by as much.", "Only the neutral defect was calculated, though in a crystal with a gap a charged one may cost less.", "An element's sites are numbered in the order in which the structure lists them.", "The remaining notes are on the crystal's structure and ground state.", "The gap in r²SCAN is typically 20 to 30% too narrow, by our tests."], "values": {"formation_energy_with_its_atom_put_in_its_element_eV": 6.61, "the_same_with_no_atom_moved_eV": 6.72, "element_as": "O₂ molecules", "change_of_net_moment_muB": 0.0}, "structure": {"cell": {"a": 12.164, "c": 9.089}, "sites": [["Sr", "18f", 0.042, 0.4725, 0.3045], ["Y", "3a", 0, 0, 0], ["Al", "3b", 0, 0, 0.5], ["B", "18f", 0.0573, 0.1901, 0.244], ["O", "18f", 0.0088, 0.2633, 0.195], ["O", "18f", 0.0312, 0.8701, 0.151], ["O", "18f", 0.0413, 0.1494, 0.3884]], "relaxed_in": "r²SCAN", "starting_structure": "a calculated one from the Materials Cloud three-dimensional crystals database, as copied in the data set Massive Atomic Diversity"}, "ground_state": {"method": "r²SCAN", "program": "dft", "energy_above_hull_meV_per_atom": 0, "magnetic_order": "none"}, "notes_on_the_results": {"notes": ["Of the sites that DFT relaxed, the cheapest is O2.", "Relaxing moves the nearest atom, B, by 0.14 Å inwards.", "The crystal's gap in r²SCAN is 5.74 eV, and the vacancy leaves 2.0 electrons in it, about 2.3 eV above the valence band. Its empty levels lie down to about 0.2 eV under the conduction band.", "A learned potential (PET-OMat) gave DFT its first guesses, and found no other low minimum by pushing the atoms around this vacancy. Also relaxed: O1, 0.07 eV higher (its largest move is B's 0.13 Å and its highest filled level lies about 2.5 eV above the valence band); O3, 0.17 eV higher (its largest move is B's 0.23 Å and its highest filled level lies about 2.2 eV above the valence band)."]}, "run_times": {"this_property": ["The learned potential PET-OMat, relaxations of a supercell with a vacancy (127 atoms, 3 defect positions): 95 s on 16 vCPUs (AMD EPYC).", "r²SCAN relaxation in a fixed cell, 4 runs (4 k-points): from 58 s (127 atoms, 7 steps) to 1.9 min (127 atoms, 11 steps) on 16 vCPUs (Intel Xeon), summing to 6.0 min.", "r²SCAN single point, 12 runs: from 9 s (32 atoms, 4×4×4 k-mesh) to 2.0 min (127 atoms, 16 k-points) on 16 vCPUs (Intel Xeon), summing to 12 min.", "r²SCAN single point (32 atoms, 16 k-points): 12 s on 4 vCPUs (Intel Xeon).", "Together these used 5.1 vCPU-hours.", "Its runs, timed or not, include those on the perfect crystal, but not any shared ones behind its element's energy."]}}